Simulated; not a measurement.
{"formula": "Bi2O3", "space_group": "P2_1/c", "property": "sound speeds, the Debye temperature, and rough estimates of the thermal conductivity", "method": {"name": "Christoffel's equation for sound, starting from the crystal as relaxed in MS2", "program": "VASP 6.6.1", "in_general": "The elastic constants, from strained cells in the ground state's own method, give the speeds and the Debye temperature. Cahill's model gives the conductivity of a glass, and Slack's formula a rough one for the crystal, with no scattering calculated and the anharmonicity guessed from Poisson's ratio. In our test on 51 measured crystals, with r²SCAN's elastic constants, Slack's was typically off by a factor of 2.6, either way. The ground state's own program gives the stresses. Our own scripts fit the elastic constants to them, and apply the published formulas."}, "structure": {"cell": {"a": 5.842, "b": 8.13, "c": 7.455, "beta": 112.62}, "sites": [["Bi", "4e", 0.0222, 0.1854, 0.3652], ["Bi", "4e", 0.4588, 0.5436, 0.7235], ["O", "4e", 0.2312, 0.5309, 0.9886], ["O", "4e", 0.2638, 0.5486, 0.3747], ["O", "4e", 0.2778, 0.2011, 0.2081]], "relaxed_in": "MS2", "starting_structure": "a measured one from the Crystallography Open Database"}, "values": {"longitudinal_sound_speed_of_a_polycrystal_in_km/s": null, "shear_sound_speed_of_a_polycrystal_in_km/s": null, "Debye_mean_of_the_sound_speeds_in_km/s": null, "highest_sound_speed_in_any_direction_in_km/s": null, "lowest_sound_speed_in_any_direction_in_km/s": null, "acoustic_impedance_of_a_polycrystal_in_MRayl": null, "Debye_temperature_from_the_elastic_constants_in_K": null, "least_lattice_thermal_conductivity_at_300_K_by_Cahill's_model_in_W/(m_K)": null, "lattice_thermal_conductivity_at_300_K_by_Slack's_formula_in_W/(m_K)": null}, "notes_on_the_results": {"notes": ["Sound, from the elastic constants by VASP's MS2: not settled. Two cells with opposite strains lie on average 0.05 meV per atom lower than they would if their stress were linear in the strain, so the stresses give no reliable elastic constants. That happens where the atoms are about to shift off their places, and any strain of that kind tips them."]}, "run_times": {"this_calculation": ["The learned potential PET-OMat, finite-difference Hessian to precondition DFT's relaxation, 9 runs (20 atoms): 10 to 12 s each on 4 vCPUs (AMD EPYC), summing to 1.7 min.", "VASP, MS2 relaxation in a fixed cell for the elastic constants, 9 runs (20 atoms, 60 k-points): from 10 min (3 steps) to 24 min (8 steps) on 16 vCPUs, summing to 2.3 h.", "Together these used 37 vCPU-hours."]}}